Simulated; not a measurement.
{"formula": "HgSb4S8", "space_group": "C2/c", "property": "spin–orbit splittings at the band edges", "method": {"name": "r²SCAN with spin–orbit coupling", "program": "dft", "known_error": "In our tests on 11 semiconductors with no atom heavier than tellurium, r²SCAN's split-off energies were typically 5% under the measured ones (in Carrier and Wei, arXiv:cond-mat/0403409), while its gaps are usually too narrow, and its spin splittings have had only one test against measurement (Sakano et al., arXiv:1205.3005)."}, "notes": ["The bands, and so the gap, were made self-consistent with spin–orbit coupling, with no atom moved.", "The crystal has an inversion, which with time reversal keeps every level twofold, so no band's spins are split.", "Coordinates of k are in the reciprocal axes of the conventional cell.", "The remaining notes are on the crystal's structure and ground state.", "The gap in r²SCAN+rVV10 is typically 20 to 30% too narrow, by our tests."], "structure": {"cell": {"a": 21.714, "b": 3.926, "c": 30.305, "beta": 104.1}, "sites": [["Hg", "4a", 0, 0, 0], ["Hg", "4e", 0, 0.5022, 0.25], ["Sb", "8f", 0.0745, 0.0202, 0.8693], ["Sb", "8f", 0.0746, 0.4828, 0.1193], ["Sb", "8f", 0.2142, 0.4727, 0.0423], ["Sb", "8f", 0.2142, 0.0449, 0.7921], ["S", "8f", 0.0387, 0.0023, 0.672], ["S", "8f", 0.0387, 0.4982, 0.4221], ["S", "8f", 0.0924, -0.0022, 0.5596], ["S", "8f", 0.0923, 0.4999, 0.3096], ["S", "8f", 0.1822, 0.4846, 0.2286], ["S", "8f", 0.1823, 0.0059, 0.9787], ["S", "8f", 0.2225, 0.0103, 0.6486], ["S", "8f", 0.2224, 0.4933, 0.8986]], "relaxed_in": "r²SCAN+rVV10", "starting_structure": "a measured one from the Crystallography Open Database"}, "values": {"r²SCAN_gap_without_the_coupling_eV": 1.32, "r²SCAN_gap_with_the_coupling_eV": 1.3, "valence_top_at": "near k = (0, 0.22, 0)", "conduction_bottom_at": "near k = (0.42, 0, −0.33)", "valence_spin_splitting_meV": 0, "valence_spin_splitting_coefficient_α_eV_Å": 0, "conduction_spin_splitting_meV": 0, "conduction_spin_splitting_coefficient_α_eV_Å": 0}, "measured": ["Measured: band gap 1.68 eV (powder, diffuse reflectance absorption edge).", "Measured: band gap 1.68 eV.", "Measured: band gap 1.6 eV (295 K, p-type)."], "ground_state": {"method": "r²SCAN+rVV10", "program": "dft", "energy_above_hull_meV_per_atom": 0, "magnetic_order": "none"}, "notes_on_the_results": {"notes": ["Without the coupling, neither edge is a threefold level that lies clear of the other bands, so no split-off energy is given."]}, "run_times": {"this_property": ["r²SCAN single point, 2 runs (52 atoms): 11 s (12 k-points) and 19 s (40 k-points) on 16 vCPUs (AMD EPYC).", "r²SCAN single point with band energies, 5 runs (52 atoms, 12 k-points): from 14 s (bands at 10 k-points) to 54 s (bands at 55 k-points) on 16 vCPUs (AMD EPYC), summing to 3.1 min.", "r²SCAN+SOC single point with band energies (52 atoms, 12 k-points, with a search for the band edges over many further k-points): 74 s on 16 vCPUs (AMD EPYC).", "Together these used 78 vCPU-minutes."]}}